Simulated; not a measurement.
{"formula": "TaCr2Si6", "space_group": "C222", "property": "altermagnetism and spin splitting", "method": {"name": "r²SCAN", "program": "dft", "known_error": "Its classing of a given order agreed with a second analysis for all 137 antiferromagnets in our tests, so it is as sure as the calculated order and structure."}, "notes": ["The values leave out spin–orbit coupling.", "The remaining notes are on the crystal's structure and ground state.", "r²SCAN puts the magnetic metals Cr, Fe and Co too low in energy beside many of their compounds, so one that has been made can seem unstable, most of all where that element is among its competing phases.", "r²SCAN can give a metal moments that are too large, or that the real one lacks, and can choose the wrong order."], "caution": "The crystal's structure or ground state is in some doubt; see the notes after the results.", "values": {"is_altermagnet": false, "largest_spin_moment_within_a_sphere_μB": 0.69}, "structure": {"cell": {"a": 4.575, "b": 7.818, "c": 6.391}, "sites": [["Ta", "2a", 0, 0, 0], ["Cr", "4k", 0.25, 0.25, 0.6617], ["Si", "4g", 0, 0.3348, 0], ["Si", "8l", 0.2396, 0.4163, 0.3401]], "relaxed_in": "r²SCAN", "starting_structure": "a guess, made by putting other elements into a known structure and scaling its cell"}, "ground_state": {"method": "r²SCAN", "program": "dft", "energy_above_hull_meV_per_atom": 89, "magnetic_order": "antiferromagnetic", "kind_of_order_is_decided_in_this_method": false}, "notes_on_the_results": {"notes": ["In the calculated order, spins are parallel out to 3.08 Å, and opposed in all of the Cr–Cr pairs at 4.42 Å and in all at 4.53 Å. The real crystal's pattern can be another.", "It isn't an altermagnet, since a translation takes one spin's atoms to the other's, which makes the two spins' bands the same at every k-point. None of the orders that were searched is one.", "The remaining notes are on the crystal's structure and ground state.", "The magnetic order is undecided, since the lowest states are too close to rank with confidence."]}}